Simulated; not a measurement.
{"formula": "LaPdAl", "space_group": "Pnma", "property": "plasma frequency and Fermi velocity", "method": {"name": "r²SCAN", "program": "The DFT code and BoltzTraP2 26.3.1", "known_error": "In our tests on 28 metals, its plasma frequencies missed the measured ones by 13% in the median and were mostly too high, most of all in the magnets Fe and FeSn, at 1.7 and 2.6 times the measured."}, "notes": ["BoltzTraP2 interpolated the bands from 2358 irreducible k-points. The sums over the Fermi surface are at 300 K, without spin–orbit coupling. The plasma frequency is Drude's, unscreened. All electrons are taken to have one mean free path λ, which isn't calculated. Correlations that make electrons heavier are left out."], "values": {"plasma_frequency_eV": 2.39, "rms_fermi_velocity_1e5_m_per_s": 3.86, "resistivity_times_mean_free_path_1e-16_ohm_m2": 36.2, "lowest_plasma_frequency_eV": 1.97, "highest_plasma_frequency_eV": 2.74, "resistivity_times_mean_free_path_along_best_axis_1e-16_ohm_m2": 30.3, "resistivity_times_mean_free_path_along_worst_axis_1e-16_ohm_m2": 50.1}, "structure": {"cell": {"a": 7.286, "b": 4.616, "c": 7.846}, "sites": [["La", "4c", 0.0452, 0.25, 0.1719], ["Pd", "4c", 0.2853, 0.25, 0.8805], ["Al", "4c", 0.1358, 0.25, 0.5645]], "relaxed_in": "r²SCAN", "starting_structure": "a calculated one from the Open Quantum Materials Database"}, "ground_state": {"method": "r²SCAN", "program": "dft", "energy_above_hull_meV_per_atom": 0, "magnetic_order": "none"}, "notes_on_the_results": {"notes": ["The plasma frequency is 2.74 eV along b, 2.41 along a and 1.97 along c, with a root mean square of 2.39. On their own k-mesh, these sums have 0.32 states per eV and atom at the Fermi level.", "The resistivity times λ is 30.3 × 10⁻¹⁶ Ω m² along b, 33.4 along a and 50.1 along c, with a harmonic mean of 36.2."]}, "run_times": {"this_property": ["r²SCAN single point with band energies, 10 runs (12 atoms, 168 k-points): from 13 s (bands at 144 k-points) to 49 s (bands at 1,179 k-points) on 16 vCPUs (AMD EPYC), summing to 4.5 min.", "BoltzTraP2, band interpolation and Boltzmann transport, 5 runs (12 atoms, 8 bands): from 3 s (60 irreducible k-points) to 32 s (2,358 irreducible k-points) on 4 vCPUs (AMD EPYC), summing to 47 s.", "Together these used 74 vCPU-minutes."]}}